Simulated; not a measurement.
{"material": "amorphous SiO₂/largely crystalline HfO₂ with an oxide layer of Li, at 3.6×10¹⁴ cations/cm²", "family": "thinner and thicker dipole layers between amorphous silica and largely crystalline hafnia", "design": {"dopant": "Li", "codopant": null, "share": 50, "cations": 4}, "added_cations_1e14_per_cm2": {"Li": 3.63}, "method": "Learned potentials made this structure. NEP89 quenched the two films, and PET-MAD relaxed them, and then, with every mass set to 25 u, melted the middle of the stack at 5000 K, held it at 3200 K for 4.5 ps, cooled it to 1400 K in 9 ps and then to 100 K, and relaxed it. r²SCAN at 500 eV (PAW, Γ point, dipole correction) then relaxed it for up to 12 steps, towards 0.12 eV/Å. Atoms tagged 0 stayed where the potentials put them, and those tagged 2 moved as one body. The undoped stacks' and crystalline oxides' values were calculated beforehand in the DFT code, with the same PAW files. A threshold shift is the vacuum step of a blank, which is the same stack with a layer of HfO₂, less this stack's. The blank's layer has as many cations as this one. What HSE06 adds to the blank is taken from a blank with eight. No cell was tested for whether bonds still join the silica to the hafnia.", "check_against_measurements": "At this dose the method failed its check. With La, Al and Y, mean shifts from the blank were 0.165 V off, where predicting no shift gives 0.166, though the three came out in the measured order. From the stack with no layer, which wasn't the check's zero, they were 0.05 V off. The measured values were interpolated or scaled from other doses, and the other elements and quantities are unchecked at this one. No measured shift was compared for Li.", "limits": "There is no silicon channel, gate metal or fixed charge, and the layer was put at the interface by hand. The potentials have no explicit long-range electrostatics. PET-MAD's energies favour large dipoles more than r²SCAN's do, so it probably exaggerates differences between layers. The slab's free faces can set its gap. The melt's height is fixed by an assumed volume for each oxide, which the added thickness mostly repeats.", "note": "This is one small glass. Its step scatters from glass to glass by 0.6 to 1.2 V, depending on the layer, so only the mean of many is a prediction. A state's shares are as the DFT code divides it among the atoms, and another division would give other shares.", "zero_of_the_shifts": "The blank only adds HfO₂ to HfO₂, which should shift nothing, yet its vacuum step lies 0.21 ± 0.05 V from that of the stack with no layer, for an unknown cause. So the zero of these shifts is unsure by about that much, and those from the blank were mostly more negative than the measured ones.", "threshold_shift_of_all_cells_V": {"mean": -0.721, "standard_error": 0.085, "cells": 127, "mean_from_the_stack_with_no_layer": -0.509}, "r2SCAN": {"vacuum_step_hafnia_less_silica_eV": -0.671, "slab_gap_eV": 4.307, "highest_filled_state_shares": {"O": 0.93, "Si": 0.0, "Hf": 0.05, "Li": 0.02}, "lowest_empty_state_shares": {"O": 0.39, "Si": 0.0, "Hf": 0.6, "Li": 0.0}, "threshold_shift_V": -1.116, "largest_force_left_eV_per_angstrom": 0.09, "dopants": {"Li": {"effective_coordination_number": 2.87, "oxygen_bond_angstrom": 1.943, "share_of_its_oxygens_on_Si": 0.58, "share_of_its_oxygens_on_Hf": 0.67}}, "Si_O_Si_bridges": 43, "oxygens_on_one_Si": 10, "O_O_bonds": 0}, "structure_from_the_learned_potentials": {"cell_angstrom": [10.5, 10.5, 27.0], "elements": "O O O O O Si Si O Si Si Si Si O O O O O O Si O O O Si O Si Si O Si Si O O O O O O Si O O O O Si O O O O Si Si Si O O O Si Si Si O O O O O O O Si O O O Si O O Si Si O O Hf O O O Hf Hf O O O O Hf O O Hf O O Hf O Hf O O O Hf O O O O O Hf Hf O O O O O O O Hf O O O O O O O Hf Hf Hf Hf O O O O O Hf O O Hf Hf O O Hf Hf O O Hf Hf O Hf Hf O O Li Li Li Li O O", "tags": "000111011101001011000011101100111010001100010100101011000010011110001111122112112121112111222211122221122222211211121122211122222212112112111221111111", "positions_angstrom": [[0.65, 7.372, 8.709], [7.923, 1.244, 8.938], [8.606, 9.774, 5.925], [3.163, 6.181, 17.97], [10.306, 1.748, 13.951], [7.847, 6.936, 10.051], [7.054, 9.508, 6.368], [6.584, 7.409, 10.931], [8.501, 2.704, 9.239], [6.028, 6.728, 12.3], [3.577, 5.791, 7.3], [1.49, 8.973, 11.989], [9.646, 9.429, 8.233], [1.666, 3.479, 5.373], [8.973, 8.061, 10.208], [0.365, 2.667, 7.471], [1.327, 4.998, 13.338], [3.868, 8.633, 14.503], [6.63, 6.561, 7.103], [2.725, 1.775, 6.995], [2.504, 6.864, 6.701], [7.392, 6.573, 8.548], [1.109, 1.07, 13.289], [2.101, 3.073, 9.758], [7.752, 4.455, 11.552], [6.426, 0.661, 8.675], [5.85, 0.382, 10.167], [1.688, 5.785, 11.987], [10.016, 9.482, 6.665], [9.395, 3.806, 5.6], [8.499, 5.661, 10.801], [1.542, 7.371, 12.244], [4.974, 6.528, 15.998], [0.58, 0.2, 6.482], [8.571, 3.806, 12.753], [1.262, 1.297, 7.484], [8.175, 3.65, 7.913], [7.003, 2.709, 5.674], [7.55, 3.325, 10.409], [3.092, 5.086, 11.386], [0.353, 3.848, 6.324], [1.536, 0.612, 8.913], [5.041, 6.431, 7.392], [5.058, 1.913, 12.118], [3.737, 4.37, 6.554], [4.226, 8.784, 12.929], [5.783, 1.675, 5.983], [3.136, 2.977, 5.989], [10.009, 2.382, 9.872], [4.432, 2.27, 5.256], [1.332, 1.463, 11.633], [7.929, 3.869, 6.327], [2.28, 4.671, 9.997], [1.05, 1.841, 10.073], [6.676, 9.743, 7.941], [6.801, 7.912, 6.198], [5.627, 1.62, 7.618], [6.175, 0.134, 5.542], [4.499, 7.242, 12.409], [0.434, 5.36, 6.941], [0.163, 8.031, 6.248], [10.293, 8.546, 9.434], [0.707, 9.226, 10.589], [6.306, 5.087, 12.14], [3.054, 9.426, 11.985], [0.928, 6.899, 7.154], [2.892, 5.455, 8.732], [7.207, 5.324, 6.216], [5.955, 0.656, 11.8], [0.615, 5.554, 14.694], [0.886, 5.314, 10.617], [5.508, 9.753, 12.607], [10.373, 2.457, 16.469], [1.446, 0.048, 19.731], [10.19, 8.154, 21.741], [6.684, 6.421, 18.162], [6.724, 7.689, 15.612], [3.193, 1.465, 20.214], [9.94, 9.297, 17.576], [10.335, 6.906, 14.422], [6.694, 0.095, 21.686], [10.316, 1.283, 18.104], [10.191, 6.714, 20.218], [3.269, 9.076, 17.578], [6.768, 7.334, 13.597], [8.5, 5.301, 17.677], [4.941, 7.828, 19.927], [1.32, 8.621, 16.061], [1.242, 10.128, 17.618], [2.49, 1.632, 13.961], [4.942, 9.301, 21.316], [8.453, 5.3, 19.732], [3.192, 0.096, 21.687], [8.439, 7.826, 19.93], [3.088, 1.99, 16.061], [4.869, 0.978, 15.946], [8.452, 1.982, 15.852], [6.688, 8.154, 21.744], [4.942, 2.579, 19.924], [6.694, 5.344, 21.686], [4.942, 4.051, 21.315], [1.27, 5.115, 17.622], [1.291, 0.928, 16.096], [10.195, 5.345, 21.691], [3.192, 5.346, 21.689], [3.193, 8.156, 21.742], [8.453, 0.048, 19.732], [1.444, 5.298, 19.732], [10.194, 0.094, 21.689], [8.274, 2.127, 13.732], [10.003, 3.918, 17.914], [8.442, 2.577, 19.929], [1.814, 3.372, 16.799], [8.31, 6.655, 16.193], [10.279, 4.426, 15.48], [1.442, 7.826, 19.931], [6.08, 9.01, 16.884], [3.104, 7.685, 16.136], [3.191, 6.716, 20.216], [6.69, 6.715, 20.218], [1.442, 9.301, 21.317], [6.926, 4.102, 17.261], [6.519, 2.799, 14.387], [1.845, 5.976, 15.774], [4.947, 0.052, 19.731], [10.194, 2.904, 21.738], [8.443, 9.3, 21.316], [6.69, 2.905, 21.74], [1.445, 2.577, 19.927], [1.445, 4.05, 21.316], [9.795, 8.11, 15.96], [3.194, 2.904, 21.741], [4.537, 3.513, 16.582], [5.086, 5.261, 17.558], [6.691, 1.467, 20.216], [10.275, 6.509, 17.943], [7.493, 0.764, 12.449], [8.446, 4.05, 21.316], [4.93, 10.36, 17.663], [6.549, 1.201, 18.028], [6.381, 2.405, 16.34], [10.194, 1.463, 20.215], [4.943, 5.301, 19.73], [3.182, 1.166, 17.984], [5.441, 3.455, 13.008], [7.624, 9.246, 13.245], [8.586, 0.108, 17.887], [3.304, 1.8, 12.237], [0.845, 9.936, 13.146], [8.27, 9.015, 15.082]]}, "structure_after_r2SCAN": {"cell_angstrom": [10.5, 10.5, 27.0], "elements": "O O O O O Si Si O Si Si Si Si O O O O O O Si O O O Si O Si Si O Si Si O O O O O O Si O O O O Si O O O O Si Si Si O O O Si Si Si O O O O O O O Si O O O Si O O Si Si O O Hf O O O Hf Hf O O O O Hf O O Hf O O Hf O Hf O O O Hf O O O O O Hf Hf O O O O O O O Hf O O O O O O O Hf Hf Hf Hf O O O O O Hf O O Hf Hf O O Hf Hf O O Hf Hf O Hf Hf O O Li Li Li Li O O", "tags": "000111011101001011000011101100111010001100010100101011000010011110001111122112112121112111222211122221122222211211121122211122222212112112111221111111", "positions_angstrom": [[0.65, 7.372, 8.709], [7.923, 1.244, 8.938], [8.606, 9.774, 5.925], [2.719, 5.874, 17.698], [10.016, 1.68, 13.827], [7.787, 6.94, 10.062], [7.054, 9.508, 6.368], [6.509, 7.43, 10.905], [8.459, 2.717, 9.237], [5.797, 6.682, 12.164], [3.577, 5.791, 7.3], [1.29, 8.896, 11.978], [9.646, 9.429, 8.233], [1.666, 3.479, 5.373], [8.933, 8.034, 10.196], [0.365, 2.667, 7.471], [0.858, 4.802, 13.079], [3.571, 8.41, 14.368], [6.63, 6.561, 7.103], [2.725, 1.775, 6.995], [2.504, 6.864, 6.701], [7.392, 6.573, 8.548], [0.814, 0.968, 13.193], [2.057, 3.046, 9.749], [7.57, 4.459, 11.502], [6.426, 0.661, 8.675], [5.788, 0.306, 10.112], [1.409, 5.706, 11.877], [10.016, 9.482, 6.665], [9.395, 3.806, 5.6], [8.391, 5.65, 10.814], [1.329, 7.287, 12.222], [4.508, 6.166, 15.725], [0.58, 0.2, 6.482], [8.325, 3.852, 12.756], [1.262, 1.297, 7.484], [8.175, 3.65, 7.913], [7.003, 2.709, 5.674], [7.45, 3.304, 10.373], [2.877, 5.04, 11.412], [0.353, 3.848, 6.324], [1.536, 0.612, 8.913], [5.041, 6.431, 7.392], [4.806, 1.779, 11.984], [3.737, 4.37, 6.554], [4.012, 8.683, 12.84], [5.783, 1.675, 5.983], [3.136, 2.977, 5.989], [9.961, 2.43, 9.846], [4.432, 2.27, 5.256], [1.13, 1.362, 11.569], [7.929, 3.869, 6.327], [2.207, 4.65, 9.95], [0.978, 1.834, 10.035], [6.676, 9.743, 7.941], [6.801, 7.912, 6.198], [5.627, 1.62, 7.618], [6.175, 0.134, 5.542], [4.277, 7.227, 12.132], [0.434, 5.36, 6.941], [0.163, 8.031, 6.248], [10.244, 8.512, 9.415], [0.636, 9.215, 10.544], [6.067, 5.053, 11.937], [2.831, 9.419, 11.981], [0.928, 6.899, 7.154], [2.892, 5.455, 8.732], [7.207, 5.324, 6.216], [5.767, 0.551, 11.742], [0.154, 5.325, 14.448], [0.762, 5.3, 10.414], [5.298, 9.667, 12.574], [10.026, 2.116, 16.228], [0.999, -0.283, 19.437], [9.743, 7.822, 21.447], [6.24, 6.135, 17.79], [6.319, 7.268, 15.616], [2.746, 1.133, 19.92], [9.619, 8.909, 17.48], [9.869, 6.672, 14.188], [6.248, -0.237, 21.391], [9.892, 0.927, 17.802], [9.744, 6.382, 19.923], [2.836, 8.765, 17.344], [6.39, 7.188, 13.56], [8.084, 4.84, 17.393], [4.495, 7.496, 19.633], [0.907, 8.3, 15.813], [0.871, 9.802, 17.344], [2.221, 1.498, 13.816], [4.496, 8.97, 21.022], [8.007, 4.968, 19.437], [2.746, -0.236, 21.393], [7.992, 7.494, 19.635], [2.726, 1.718, 15.839], [4.494, 0.675, 15.668], [8.056, 1.768, 15.644], [6.242, 7.822, 21.45], [4.495, 2.248, 19.63], [6.247, 5.012, 21.392], [4.496, 3.719, 21.02], [0.833, 4.805, 17.323], [0.924, 0.609, 15.807], [9.748, 5.013, 21.397], [2.746, 5.014, 21.395], [2.746, 7.824, 21.447], [8.007, -0.284, 19.437], [0.998, 4.966, 19.438], [9.748, -0.238, 21.395], [7.968, 2.119, 13.606], [9.626, 3.565, 17.697], [7.996, 2.245, 19.635], [1.419, 3.073, 16.549], [7.922, 6.146, 15.903], [9.889, 4.2, 15.328], [0.995, 7.495, 19.636], [5.612, 8.626, 16.802], [2.701, 7.382, 15.907], [2.744, 6.384, 19.922], [6.243, 6.383, 19.923], [0.996, 8.969, 21.022], [6.438, 3.718, 17.172], [6.179, 2.73, 14.192], [1.418, 5.711, 15.496], [4.5, -0.28, 19.436], [9.748, 2.572, 21.444], [7.996, 8.968, 21.022], [6.244, 2.574, 21.446], [0.998, 2.245, 19.633], [0.998, 3.718, 21.022], [9.406, 7.673, 15.922], [2.748, 2.573, 21.446], [4.13, 3.211, 16.292], [4.632, 4.928, 17.298], [6.245, 1.135, 19.921], [9.812, 6.184, 17.65], [7.282, 0.686, 12.393], [7.999, 3.718, 21.021], [4.507, 10.059, 17.395], [6.12, 0.878, 17.756], [5.973, 2.099, 16.092], [9.747, 1.132, 19.92], [4.497, 4.969, 19.436], [2.753, 0.851, 17.725], [5.059, 3.392, 12.81], [7.247, 9.075, 13.422], [8.19, -0.334, 17.589], [3.099, 1.334, 12.138], [0.559, 9.84, 13.085], [7.85, 8.677, 15.228]]}, "run_times": ["melt and quench of 2 cells with the learned potential PET-MAD, 64 runs (150 atoms): 2,123 to 4,184 s each on 4 vCPUs (AMD EPYC, Intel Xeon).", "r²SCAN relaxation, 127 runs (150 atoms): 63 to 584 s each on 16 vCPUs (AMD EPYC, Intel Xeon).", "HSE06 single point, 4 runs (150 atoms): 293 to 664 s each on 16 vCPUs (AMD EPYC)."]}